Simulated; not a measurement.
{"formula": "VMnSb", "space_group": "F-43m", "property": "plasma frequency and Fermi velocity", "method": {"name": "r²SCAN", "program": "The DFT code and BoltzTraP2 26.3.1", "known_error": "In our tests on 28 metals, its plasma frequencies missed the measured ones by 13% in the median and were mostly too high, most of all in the magnets Fe and FeSn, at 1.7 and 2.6 times the measured."}, "notes": ["BoltzTraP2 interpolated the bands from 120 irreducible k-points. The sums over the Fermi surface are at 300 K, without spin–orbit coupling. The plasma frequency is Drude's, unscreened. All electrons are taken to have one mean free path λ, which isn't calculated. Correlations that make electrons heavier are left out.", "These are the figures of the magnetic order that is given, and can change much with that order.", "The remaining notes are on the crystal's structure and ground state.", "r²SCAN can give a metal moments that are too large, or that the real one lacks, and can choose the wrong order.", "r²SCAN's large moments on V or Mn made several metals' volumes over 5% too large in our tests."], "values": {"plasma_frequency_eV": 3.73, "rms_fermi_velocity_1e5_m_per_s": 4.86, "resistivity_times_mean_free_path_1e-16_ohm_m2": 17.5, "spin_polarisation_of_current_percent": -67}, "structure": {"cell": {"a": 6.093}, "sites": [["V", "4a", 0, 0, 0], ["Mn", "4c", 0.25, 0.25, 0.25], ["Sb", "4b", 0.5, 0.5, 0.5]], "relaxed_in": "r²SCAN", "starting_structure": "a calculated one from the Open Quantum Materials Database"}, "ground_state": {"method": "r²SCAN", "program": "dft", "energy_above_hull_meV_per_atom": 69, "magnetic_order": "ferrimagnetic"}, "notes_on_the_results": {"notes": ["The mean plasma frequency is 1.52 eV for the majority spin and 3.41 eV for the minority spin, which add in squares. In these sums the two spins have 0.05 and 0.37 states per eV and atom, with root-mean-square velocities of 5.58 and 4.75 × 10⁵ m/s. With one relaxation time, the current's spin polarisation is 67%, in favour of the minority spin.", "The remaining notes are on the crystal's structure and ground state.", "The crystal lies 69 meV per atom above another structure of this formula, one from our own calculations in space group P4/nmm."]}, "run_times": {"this_property": ["r²SCAN single point with band energies, 3 runs (3 atoms, 16×16×16 k-mesh, spin-polarised): from 18 s (bands at 56 k-points) to 35 s (bands at 320 k-points) on 4 vCPUs (Intel Xeon), summing to 73 s.", "BoltzTraP2, band interpolation and Boltzmann transport, 2 runs (3 atoms, 5 bands): 9 s (56 irreducible k-points) and 9 s (120 irreducible k-points) on 4 vCPUs (AMD EPYC).", "Together these used 6.1 vCPU-minutes."]}}